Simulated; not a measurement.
{"formula": "Fe3Ir", "space_group": "P6_3/mmc", "property": "Mössbauer parameters", "of": {"nucleus": "193Ir"}, "method": {"name": "r²SCAN", "program": "dft", "known_error": "These runs use the DFT code's usual PAW data, as the ground state did."}, "notes": ["The hyperfine field rests on the calculated magnetic order, leaves out its orbital and dipolar parts, which can be as large, and isn't given as a value. It has hardly been tested at this nucleus, and may be several times off.", "Spin–orbit coupling is left out, which can move the gradients at and beside Ir. In our tests it moved some heavy elements' by next to nothing, and Bi's in Bi₂Se₃ by over half.", "The gradients are those of the magnetic state, whose order, uneven filling of the orbitals or slight distortion can give a site a gradient or an asymmetry that the structure's symmetry forbids.", "The remaining notes are on the crystal's structure and ground state.", "r²SCAN puts the magnetic metals Cr, Fe and Co too low in energy beside many of their compounds, so one that has been made can seem unstable, most of all where that element is among its competing phases.", "r²SCAN can give a metal moments that are too large, or that the real one lacks, and can choose the wrong order."], "caution": "The crystal's structure or ground state is in some doubt; see the notes after the results.", "values": {"sites": {"Ir": {"isomer_shift_mm_per_s": 1.24, "quadrupole_splitting_mm_per_s": -0.74, "Vzz_1e21_V_per_m2": -4.36, "asymmetry": 0.79, "Vzz_axis": "along c", "contact_hyperfine_field_T": null}}}, "structure": {"cell": {"a": 5.188, "c": 4.31}, "sites": [["Fe", "6h", 0.8323, 0.6646, 0.25], ["Ir", "2c", "1/3", "2/3", 0.25]], "relaxed_in": "r²SCAN", "starting_structure": "a calculated one from the Open Quantum Materials Database"}, "ground_state": {"method": "r²SCAN", "program": "dft", "energy_above_hull_meV_per_atom": 167, "magnetic_order": "antiferromagnetic"}, "notes_on_the_results": {"notes": ["The parameters are for atoms at rest. Velocities are for the γ ray of 73 keV. The splitting has the sign of eQVzz, for the ground level's tabulated quadrupole moment Q of +751 mb (Stone, IAEA, INDC(NDS)-0833, 2021).", "At Ir the calculation gives a contact hyperfine field of size 9.7 T.", "By Löwdin's projections in the DFT code, Ir's d orbitals hold 8.11 electrons, and dxy + dx²−y² − (dxz + dyz)/2 − dz² is −0.01, with z along the axis of Vzz. These counts move charge from anions to cations, so they compare only between sites with like neighbours, and to about 0.03 electron. A positive imbalance makes Vzz more positive, but uneven p orbitals, which aren't counted, often outweigh it.", "The isomer shift is against Ir metal, from the density at the nucleus by a straight line that is fitted to the measured shifts of 7 sites. So few sites make the known error itself unsure, and five of them are complex ions, which we calculated in salts of our own choice.", "The remaining notes are on the crystal's structure and ground state.", "The crystal lies 167 meV per atom above another structure of this formula, one built by analogy with a form of Fe₃Co, in space group P4/mmm.", "In its magnetic order, a distortion strains the crystal by up to 2.3% and shifts atoms by up to 0.05 Å, which is averaged out in the structure that is given."]}, "run_times": {"this_property": ["r²SCAN single point with electric field gradients (16 atoms, 900 k-points, spin-polarised): 66 s on 16 vCPUs (Intel Xeon).", "r²SCAN single point with electric field gradients on a coarser k-mesh as a check (16 atoms, 448 k-points, spin-polarised): 66 s on 16 vCPUs (Intel Xeon).", "r²SCAN single point (16 atoms, 448 k-points, spin-polarised): 30 s on 16 vCPUs (AMD EPYC).", "Together these used 43 vCPU-minutes."]}}